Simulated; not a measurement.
{"material": "amorphous Ta₅₈Bi₂₅Zn₉Al₈ oxide", "nominal_atomic_percent": {"Al": 2.64, "Bi": 8.24, "O": 67.05, "Ta": 19.11, "Zn": 2.97}, "how_its_cells_were_made": "The learned potential PET-MAD-S 1.6 cooled 6 melts of about 100 atoms (starting temperature 4100 to 4400 K) at 90 to 98 K/ps, with its pressure corrected to DFT's, to 45% of their starting temperature, and then to 300 K in a few ps. VASP, in r²SCAN+rVV10 without spin, then relaxed each glass's atoms and volume at 0 K. Springs kept the hot anions from pairing. So fast a quench leaves more disorder than a real glass has, and the composition may really crystallise or unmix.", "cell": "Number 5 of 6. One cell's values scatter about the glass's.", "atoms_in_the_cell": {"Al": 2, "Bi": 8, "O": 68, "Ta": 20, "Zn": 3}, "structure": {"method": "A learned potential's quench, last relaxed in r²SCAN+rVV10 by our DFT code.", "cubic_cell_side_angstrom": 11.23, "positions_angstrom": {"Al": [[0.2, 4.97, 3.97], [3.08, 10.55, 6.81]], "Bi": [[3.47, 6.07, 2.96], [10.69, 11.16, 3.85], [2.87, 2.37, 3.09], [0.11, 7.09, 0.49], [6.46, 0.42, 2.81], [4.44, 1.01, 11.03], [7.97, 6.33, 11.12], [7.19, 10.32, 8.51]], "O": [[9.94, 4.38, 4.66], [7.02, 2.57, 2.53], [4.67, 1.68, 2.05], [8.83, 7.15, 1.85], [3.79, 4.04, 1.07], [2.3, 0.53, 3.96], [3.11, 2.71, 9.92], [4.23, 9.91, 2.52], [4.35, 5.41, 10.14], [1.47, 5.35, 0.74], [8.95, 1.59, 4.28], [5.86, 2.62, 11.14], [8.88, 0.2, 7.82], [1.77, 3.51, 7.25], [10.98, 9.29, 8.39], [1.39, 5.4, 5.19], [9.39, 9.51, 3.69], [4.32, 9.19, 10.85], [0.13, 0.98, 9.07], [3.9, 5.67, 7.4], [10.17, 7.21, 9.89], [0.82, 3.4, 10.56], [8.46, 8.49, 7.75], [4.74, 6.19, 4.73], [5.98, 1.01, 9.13], [0.1, 5.88, 7.6], [10.68, 7.9, 6.11], [2.03, 5.39, 9.17], [10.81, 1.62, 0.79], [4.66, 7.29, 1.76], [10.19, 0.18, 5.88], [7.94, 7.27, 5.02], [7.11, 4.59, 9.59], [5.98, 10.86, 0.89], [2.11, 10.86, 10.31], [7.49, 3.17, 5.38], [2.11, 1.62, 1.24], [5.29, 3.36, 8.37], [3.56, 9.74, 5.33], [5.82, 8.37, 6.47], [4.93, 3.04, 5.7], [6.35, 6.94, 8.67], [9.91, 2.75, 6.87], [6.41, 5.42, 6.64], [8.45, 0.28, 1.85], [4.88, 4.12, 3.33], [8.58, 2.11, 10.52], [2.18, 7.38, 6.38], [10.63, 10.43, 0.22], [8.19, 10.57, 10.32], [8.86, 6.09, 7.46], [4.02, 0.74, 7.18], [6.81, 8.15, 0.11], [0.83, 9.51, 4.43], [10.16, 5.2, 0.42], [1.7, 7.84, 10.35], [1.5, 10.25, 1.88], [1.41, 11.0, 6.91], [6.77, 8.94, 2.79], [0.79, 3.84, 2.73], [11.2, 6.67, 3.52], [2.51, 7.91, 3.65], [6.62, 5.09, 1.07], [9.52, 3.42, 2.07], [6.73, 0.68, 6.25], [3.35, 9.32, 8.07], [7.32, 4.96, 3.72], [7.52, 2.46, 7.76]], "Ta": [[10.96, 11.01, 7.71], [11.15, 3.72, 0.98], [5.51, 8.86, 1.19], [10.19, 7.45, 8.0], [5.65, 3.66, 1.6], [5.47, 1.85, 7.09], [2.68, 4.41, 10.66], [7.22, 7.26, 6.86], [8.64, 1.58, 6.29], [1.02, 0.2, 0.57], [1.95, 5.33, 7.25], [9.17, 0.45, 0.19], [8.54, 3.43, 3.65], [2.8, 9.17, 9.82], [0.88, 7.62, 4.95], [8.31, 8.08, 3.36], [5.37, 5.33, 8.6], [2.74, 9.92, 3.61], [7.09, 2.73, 9.57], [5.93, 4.57, 4.97]], "Zn": [[4.08, 7.7, 6.0], [9.84, 4.63, 6.71], [1.35, 2.45, 8.82]]}}, "density": {"method": "The volume that VASP's r²SCAN+rVV10 gave after the learned potential's quench.", "known_error": "It was 4% from the measured density (root mean square) in 45 oxide glasses and dense films.", "g_per_cm3": 7.77}, "thermal_conductivity": {"method": "Calculated by the harmonic theory of Allen and Feldman, in r²SCAN+rVV10 without spin, by our plane-wave PAW DFT code. That relaxed the cell's atoms again at its volume, to 0.003 eV/Å, and found its force constants by perturbation theory, at 500 eV and Γ. They were interpolated to 4×4×4 wavevectors, with the long-ranged forces of the Born charges. A mode's diffusivity sums its couplings to the others by the heat flux, and we gave that sum's delta function a Gaussian's standard deviation of 1 meV, which is four spacings of the lower half of the modes. The modes have Bose–Einstein statistics, and the structure is frozen at every temperature. Anharmonicity, the long free paths of sound waves, any electrons' heat and a film's interfaces are left out.", "known_error": "It usually reads low, and it failed its check on films. For about 55 bulk oxide glasses at room temperature, it gave a median 0.8 of the measured value, and 0.65 to 1.1 for eight in ten. About a quarter of those were measured as diffusivities, which we multiplied by our own heat capacities. For 19 oxide and nitride films the median was 0.8 too, but that range was 0.5 to 1.6, and it predicted the changes between one laboratory's films no better than assuming none. In–Zn and In–Ga–Zn oxides read 0.45 to 0.75, and no oxide of Hf or Zr could be checked. Other temperatures are nearly unchecked, and the cold values can be much lower still, as Si₃N₄'s was at 100 K.", "at_300_k_w_per_m_k": 0.635, "along_x_y_and_z_at_300_k_w_per_m_k": [0.688, 0.577, 0.639], "by_temperature_w_per_m_k": {"100 K": 0.336, "150 K": 0.448, "200 K": 0.529, "250 K": 0.59, "300 K": 0.635, "400 K": 0.693, "500 K": 0.727, "600 K": 0.748}}, "dielectric_response": {"method": "Perturbation theory in r²SCAN+rVV10 by our DFT code, on a shifted 2×2×2 mesh, with the ions' part from the harmonic modes at Γ. One soft mode can dominate that part in a cell.", "known_error": "These weren't themselves checked against measurements. In 356 oxide cells both constants were a median 2% above those of a method in VASP, whose static constant erred by about 25% against measured oxides. That one was 1.6 to 1.8 times too high for five of nine films with much La or Zr, and only 0.4 to 0.6 of the four highest measured constants, those of Nb₂O₅, SrTa₂O₆, LaLuO₃ and a bismuth borate.", "electronic_dielectric_constant": 4.41, "static_dielectric_constant": 20.9, "mean_born_charges_e": {"Al": 3.27, "Bi": 4.46, "O": -2.45, "Ta": 5.85, "Zn": 2.38}}, "run_times": ["r²SCAN+rVV10 relaxation, perturbation theory with a field and Allen–Feldman sums in our DFT code (101 atoms): 624 s on 16 vCPUs (AMD EPYC)."]}